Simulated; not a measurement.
{"formula": "K2HgGeO4", "space_group": "I-4", "property": "band gap", "method": {"name": "HSE06, without phonons or spin–orbit coupling, but for the values that name the coupling", "program": "dft", "known_error": "In our tests on 31 oxides and halides of Zn, Cd, Ga, In, Ge, Sn or Sb, HSE06's gap was nearly always narrower than the measured one, by 0.55 eV on average."}, "notes": ["HSE06's band edges were sought on its k-mesh, at points where the ground state's bands lie at or near their edges, and where its own levels pointed to a narrower gap. So a place that symmetry doesn't fix is usually taken from those bands, and is only rough.", "The change that spin–orbit coupling makes to the gap is from HSE06 made self-consistent with it.", "Coordinates of k are in the reciprocal axes of the conventional cell."], "values": {"band_gap_eV": 2.93, "gap_type": "indirect", "valence_top_at": "near k = (0.13, 0.12, 1)", "conduction_bottom_at": "Γ", "least_direct_gap_eV": 3.02, "least_direct_gap_at": "Γ", "band_gap_with_spin_orbit_eV": 2.9, "least_direct_gap_with_spin_orbit_eV": 2.99}, "structure": {"cell": {"a": 6.071, "c": 7.26}, "sites": [["K", "2a", 0, 0, 0], ["K", "2c", 0, 0.5, 0.25], ["Hg", "2b", 0, 0, 0.5], ["Ge", "2d", 0, 0.5, 0.75], ["O", "8g", 0.1497, 0.3054, 0.6193]], "relaxed_in": "r²SCAN", "starting_structure": "a calculated one from the Alexandria database"}, "ground_state": {"method": "r²SCAN", "program": "dft", "energy_above_hull_meV_per_atom": 28, "band_gap_eV": 1.93, "band_gap_with_spin_orbit_eV": 1.88, "magnetic_order": "none"}, "run_times": {"this_property": ["HSE06 single point with band energies, 2 runs (8 atoms, bands at 1 k-point): 4 s (3×3×3 k-mesh) and 8 s (4×4×4 k-mesh) on 16 vCPUs (Intel Xeon).", "HSE06+SOC single point with band energies (8 atoms, 3×3×3 k-mesh, bands at 1 k-point): 41 s on 16 vCPUs (Intel Xeon).", "Together these used 14 vCPU-minutes."]}}